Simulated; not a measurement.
{"material": "amorphous Ta₂O₅", "defect": "Sc in place of Ta", "method": "These results are calculated by density functional theory, in the hybrid HSE06 unless a key names another functional. The film is modelled by 6 periodic cells, with no surface, which were chosen from 8 for a low energy and a wide gap. First the learned potential PET-MAD-S 1.6 quenched them from the melt at about 70 K/ps, with springs to keep hot anions from pairing. r²SCAN then aged each by keeping whichever of over 100 local disturbances lowered it, and r²SCAN+rVV10 relaxed it to zero stress. Plain r²SCAN then relaxed its atoms once more. Each site is a random Ta atom of a cell. The film only relaxes about the defect, and isn't melted or annealed with it, so an impurity that was there during growth may be bonded otherwise. Our plane-wave PAW DFT code relaxed each charge at fixed volume and spin, first in r²SCAN (500 eV) from distorted starts and from the neighbouring charges' structures, and then in HSE06 (450 eV) from the best of those, at Γ. Spin–orbit coupling and zero-point motion are left out. Charged cells have Kumagai and Oba's correction, and vertical levels that of Gake et al., both in our own code, with the film's dielectric constants from perturbation theory in r²SCAN, at Γ in one to three of its cells.", "known_error": "In our tests, mostly on vacancies, H and main-group guests in oxides and nitrides, a site's thermodynamic level in HSE06 moved by 0.05 eV in VASP at the same structures (root mean square), by 0.2 in a cell four times as large, and by 0.2 with 60% more starts, which moved a mean of six sites by 0.1. Most hardly moved, and a few by 1 eV or more. Those starts moved HSE06's vertical levels by 0.4 eV, and formation energies in both HSE06 and r²SCAN by 0.2, apart from two sites in Si₃N₄. Where we compared them, HSE06's gaps of such cells lay from about 1.5 eV under measured ones (SiO₂ and AlN) to about 1 over (Nb₂O₅), so whether a level near an edge is in a real film's gap isn't settled.", "check_against_measurements": "In HSE06, eleven vertical levels in amorphous oxides were 0.9 eV from measured absorption, photoemission and detrapping energies (root mean square), which misses our bar of 0.6, though an absorption also has the attraction that these leave out. The error in a change was 1.2 eV, against 2.1 for predicting none. HSE06's thermodynamic levels in two silicate glasses failed against redox potentials in melts: under 80% of pairs were in order, and changes were worse than predicting none. A melt compensates each charge and these cells don't, and the errors follow the defect's charge, by about 1 eV for each unit.", "definitions": "A level is the Fermi level at which two relaxed charges are equal in energy, whatever barrier lies between them. A vertical level keeps the atoms of its first charge, and has no attraction between electron and hole. Each method's edges are its own highest filled and lowest empty levels of the same cell with nothing added. They can be tail states, and they and the film's own traps can lie on the miscoordinated atoms that a fast quench leaves. U is the level at which a charge gains an electron less that at which it loses one. It is given only at sites where every carrier is on or beside the defect, and the spin on the Sc changes in both steps with no bond between anions made or broken, so its mean needn't be the difference of the mean levels. A carrier counts as spread if under about half of it lies in a sphere of 15 atoms' volume. So small a cell can't hold a shallow, hydrogen-like state. A state with no unpaired electron is spin-restricted. Each method has its own state of each charge, which is the lowest that it found, except that one with a spread carrier has to be 0.7 eV lower to count, and one with a carrier trapped elsewhere 0.5 eV. Charges that weren't tried can be lower, as the film itself can trap further carriers. A bond is any contact within 0.45 Å of the covalent radii's sum that no third atom bridges at over 80°. Formation energies have the Fermi level at the method's own valence edge, and exchange atoms with hcp Sc and bcc Ta. They leave out what the glass itself gained, where undoing the defect shows a gain. If the Sc held all the change, its formal valence would be the charge plus 5. An atom's spin or share is that in its Voronoi cell.", "charges_tried": ["0", "−1", "−2"], "site": "3 of 6", "place_angstrom": [6.03, 9.7, 3.36], "bonds_of_the_Ta_that_was_there_in_r2scan": "O at 1.89, O at 1.91, O at 1.94, O at 1.95, O at 2.08, O at 2.14 Å", "the_host_cells_atoms_by_number_of_bonds_in_r2scan": {"O": {"2": 53, "3": 22}, "Ta": {"5": 11, "6": 16, "7": 3}}, "structure_before_relaxing_made_from_the_r2scan_host": {"lattice_angstrom": [[11.624, -0.407, 0.183], [-0.397, 11.579, -0.076], [0.184, -0.077, 10.814]], "positions_angstrom": {"O1": [2.91, 5.74, 5.23], "O2": [9.47, 3.87, 9.41], "O3": [9.46, 6.57, 5.04], "O4": [4.05, 11.35, 11.11], "O5": [1.87, 8.79, 4.01], "O6": [4.8, 4.68, 3.79], "O7": [8.58, 9.22, 6.25], "O8": [9.9, 10.97, 2.96], "O9": [0.18, 5.49, 5.6], "O10": [2.19, 9.93, 1.69], "O11": [-0.23, 8.32, 6.18], "O12": [9.39, 3.57, 1.46], "O13": [-0.16, 4.14, 3.32], "O14": [2.23, 11.22, 5.72], "O15": [3.24, 1.93, 1.43], "O16": [4.48, 6.99, 6.96], "O17": [4.44, 8.81, 9.88], "O18": [5.48, 8.97, 5.09], "O19": [1.56, 3.87, 1.14], "O20": [4.92, 6.21, 9.63], "O21": [5.24, 0.93, 8.6], "O22": [9.74, 9.31, 0.92], "O23": [8.48, 1.84, 3.33], "O24": [10.16, 2.31, 7.24], "O25": [7.59, 8.34, 3.46], "O26": [4.18, 1.59, 3.75], "O27": [10.09, -0.37, 7.92], "O28": [4.41, 3.44, 9.27], "O29": [1.49, 6.33, 2.96], "O30": [11.2, 1.51, 1.53], "O31": [-0.09, 6.08, 8.19], "O32": [5.13, 4.33, 6.66], "O33": [-0.27, 8.4, 2.58], "O34": [5.94, 2.55, 2.35], "O35": [7.23, 10.84, 2.43], "O36": [6.73, 3.68, 8.77], "O37": [1.76, 13.21, -1.05], "O38": [2.32, 7.27, 9.05], "O39": [6.88, 7.98, 7.79], "O40": [6.9, 8.16, 10.64], "O41": [7.65, 4.67, 3.51], "O42": [7.25, 4.02, 0.59], "O43": [9.58, 0.05, 10.85], "O44": [4.47, 10.83, 3.06], "O45": [11.07, 4.9, 0.4], "O46": [9.02, 6.4, 2.07], "O47": [0.69, 7.58, 11.17], "O48": [9.08, 4.74, 6.98], "O49": [2.39, 8.75, 6.8], "O50": [6.99, 10.84, 4.9], "O51": [8.37, 1.56, 9.04], "O52": [4.29, 4.05, 0.85], "O53": [3.9, 2.04, 6.41], "O54": [9.53, 7.35, 7.84], "O55": [-0.35, 10.74, 5.89], "O56": [5.95, 5.96, 11.87], "O57": [0.88, 0.93, 7.91], "O58": [3.18, -1.08, 8.9], "O59": [7.08, 11.04, 7.51], "O60": [3.07, 7.34, 1.13], "O61": [5.25, 8.53, 2.11], "O62": [0.72, -0.31, 0.19], "O63": [7.61, 5.75, 9.79], "O64": [0.04, 9.92, 8.49], "O65": [0.96, 2.04, 5.49], "O66": [4.92, 9.73, 7.63], "O67": [6.52, 6.42, 5.03], "O68": [2.02, 0.41, 3.39], "O69": [6.92, -0.78, 10.13], "O70": [1.96, 4.55, 9.61], "O71": [7.03, 2.34, 6.74], "O72": [9.84, 0.5, 5.37], "O73": [8.9, 9.35, 9.11], "O74": [9.72, 6.78, 10.38], "O75": [2.49, 3.43, 3.85], "Ta76": [10.29, 7.63, 1.27], "Ta77": [10.3, 11.22, 1.13], "Ta78": [0.98, 6.12, 9.67], "Ta79": [8.75, 0.09, 3.91], "Ta80": [5.81, 4.73, 10.26], "Ta81": [4.82, 5.68, 5.52], "Ta82": [10.14, 9.24, 7.38], "Ta83": [10.43, 6.03, 6.7], "Ta84": [1.26, 9.54, 5.57], "Ta85": [11.37, 3.35, 1.74], "Ta86": [1.44, 5.05, 4.26], "Ta87": [9.15, 4.9, 10.83], "Ta88": [5.32, 2.56, 7.62], "Ta89": [5.12, -0.74, 9.55], "Ta90": [1.64, 8.18, 2.1], "Ta91": [2.95, 3.08, 10.59], "Ta92": [7.98, 7.63, 9.27], "Ta93": [4.91, 7.6, 0.51], "Ta94": [8.53, -0.27, 9.2], "Ta95": [7.65, 3.27, 2.39], "Ta96": [1.54, -0.26, 9.19], "Ta97": [6.67, 9.5, 6.53], "Ta98": [4.18, 3.25, 2.73], "Ta99": [2.67, 1.37, 5.02], "Ta100": [3.47, 0.06, 2.2], "Ta101": [11.16, 0.83, 6.7], "Ta102": [8.04, 6.6, 3.88], "Ta103": [8.47, 3.08, 7.84], "Ta104": [3.69, 8.22, 8.07], "Sc105": [6.03, 9.7, 3.36]}}, "gap_in_hse06_ev": 4.79, "gap_in_r2scan_ev": 3.71, "levels": [{"charges": "0/−1", "above_valence_edge_in_hse06_ev": 2.05, "below_conduction_edge_in_hse06_ev": 2.74, "above_valence_edge_in_r2scan_ev": 1.15, "notes_on_hse06": ["Here the spin changes on the atoms beside the Sc, and hardly on the Sc itself."]}, {"charges": "−1/−2", "above_valence_edge_in_hse06_ev": 1.32, "below_conduction_edge_in_hse06_ev": 3.47, "above_valence_edge_in_r2scan_ev": 0.57, "notes_on_hse06": ["Here the spin changes on the atoms beside the Sc, and hardly on the Sc itself."]}, {"charges": "0/−2", "above_valence_edge_in_hse06_ev": 1.69, "below_conduction_edge_in_hse06_ev": 3.11, "above_valence_edge_in_r2scan_ev": 0.86}], "vertical_levels": [{"from_charge": "−1", "to_charge": "−2", "above_valence_edge_in_hse06_ev": 3.22, "below_conduction_edge_in_hse06_ev": 1.57}], "states_in_hse06": [{"charge": "0", "unpaired_electrons": 0, "carriers": "on or beside the defect", "lowest_of_the_charges_tried_at_fermi_levels": "below 1.69 eV", "formation_energy_in_r2scan_ev": 2.8, "bonds_of_the_added_Sc": "O at 1.91, O at 1.96, O at 1.96, O at 2.08, O at 2.09 Å", "new_bonds_between_anions": ["O35–O50 at 1.50 Å"], "other_minima": [{"uncorrected_energy_over_this_in_hse06_ev": 0.12, "unpaired_electrons": 0, "carriers": "some trapped elsewhere in the film"}, {"uncorrected_energy_over_this_in_hse06_ev": 0.19, "unpaired_electrons": 0}, {"uncorrected_energy_over_this_in_hse06_ev": 1.15, "unpaired_electrons": 2, "carriers": "some trapped elsewhere in the film"}], "unpaired_electrons_tried_in_either_method": [0, 2], "starts": {"HSE06": 4, "r²SCAN": 38}, "largest_force_ev_per_angstrom": 0.014, "relaxed_positions_of_atoms_that_moved_over_0.15_angstrom": {"O1": [2.93, 5.6, 5.18], "O4": [3.92, 11.22, 11.02], "O6": [4.88, 4.75, 3.61], "O8": [9.84, 10.47, 2.64], "O10": [1.64, 9.98, 1.61], "O12": [9.22, 3.29, 1.26], "O13": [-0.15, 4.18, 3.13], "O14": [2.41, 11.09, 5.66], "O16": [4.61, 6.92, 6.81], "O18": [5.84, 9.3, 5.14], "O19": [1.07, 2.99, 0.68], "O20": [4.89, 6.33, 9.43], "O22": [10.09, 9.19, 0.47], "O23": [8.72, 2.2, 3.48], "O25": [8.29, 8.13, 2.99], "O26": [4.23, 1.93, 4.08], "O27": [10.08, -0.33, 7.73], "O30": [10.66, 1.21, 2.03], "O32": [5.21, 4.26, 6.46], "O33": [-0.49, 8.18, 2.5], "O35": [7.22, 11.42, 2.61], "O37": [2.17, 13.2, -1.31], "O38": [2.31, 7.13, 8.93], "O39": [7.0, 7.7, 7.82], "O40": [7.03, 8.25, 10.63], "O41": [7.57, 4.59, 3.73], "O42": [7.14, 4.18, 0.7], "O43": [9.71, -0.02, 10.64], "O44": [4.01, 10.97, 2.95], "O45": [11.02, 4.7, 0.42], "O46": [8.99, 5.93, 2.11], "O47": [0.94, 7.36, 11.2], "O49": [2.59, 8.6, 6.83], "O50": [7.31, 11.36, 4.11], "O53": [3.83, 2.0, 6.62], "O54": [9.69, 7.39, 7.97], "O55": [-0.14, 10.7, 6.01], "O56": [5.82, 6.08, 11.79], "O57": [0.84, 1.13, 7.99], "O58": [3.21, -0.97, 8.7], "O59": [7.1, 10.99, 7.34], "O60": [3.25, 7.7, 1.45], "O61": [5.61, 8.76, 2.11], "O62": [0.91, 0.14, 0.16], "O64": [0.02, 10.11, 8.59], "O65": [1.14, 2.1, 5.57], "O66": [5.03, 9.52, 7.78], "O67": [6.45, 6.64, 4.83], "O68": [2.02, 0.66, 3.4], "O70": [2.1, 4.64, 9.96], "O72": [10.35, 0.49, 5.07], "O73": [8.83, 9.42, 8.96], "O74": [9.61, 6.8, 10.67], "O75": [2.44, 3.67, 3.36], "Ta76": [9.64, 7.79, 1.7], "Ta77": [10.39, 10.98, 0.88], "Ta79": [9.44, 0.45, 3.52], "Ta80": [5.74, 4.86, 10.19], "Ta81": [4.83, 5.63, 5.38], "Ta83": [10.53, 5.99, 6.81], "Ta84": [1.4, 9.41, 5.68], "Ta85": [11.14, 3.13, 1.66], "Ta92": [8.13, 7.59, 9.32], "Ta93": [5.05, 7.87, 0.65], "Ta96": [1.64, -0.11, 9.12], "Ta97": [6.78, 9.28, 6.7], "Ta99": [2.76, 1.26, 5.13], "Ta100": [3.07, -0.03, 1.97], "Ta102": [8.08, 6.44, 3.93], "Ta104": [3.86, 7.9, 8.18], "Sc105": [5.75, 10.18, 3.39]}}, {"charge": "−1", "unpaired_electrons": 1, "carriers": "on or beside the defect", "formation_energy_in_r2scan_ev": 3.95, "correction_included_in_hse06_ev": 0.12, "bonds_of_the_added_Sc": "O at 1.93, O at 1.99, O at 1.99, O at 2.12, O at 2.31 Å", "atoms_with_most_spin": [{"atom": "O35", "spin": 0.9, "from_the_added_atom_angstrom": 2.3, "bonds": "Ta at 2.11, Sc at 2.31, Ta at 2.74 Å"}], "other_minima": [{"uncorrected_energy_over_this_in_hse06_ev": -0.14, "unpaired_electrons": 1, "carriers": "some trapped elsewhere in the film"}, {"uncorrected_energy_over_this_in_hse06_ev": 0.12, "unpaired_electrons": 1}, {"uncorrected_energy_over_this_in_hse06_ev": 0.16, "unpaired_electrons": 1}, {"uncorrected_energy_over_this_in_hse06_ev": 0.16, "unpaired_electrons": 1, "carriers": "some trapped elsewhere in the film"}, {"uncorrected_energy_over_this_in_hse06_ev": 2.63, "unpaired_electrons": 1, "carriers": "some trapped elsewhere in the film"}], "unpaired_electrons_tried_in_either_method": [1], "starts": {"HSE06": 6, "r²SCAN": 22}, "largest_force_ev_per_angstrom": 0.03, "relaxed_positions_of_atoms_that_moved_over_0.15_angstrom": {"O2": [9.36, 3.89, 9.51], "O3": [9.46, 6.41, 5.11], "O5": [1.62, 8.91, 3.92], "O6": [4.89, 4.85, 3.67], "O7": [8.65, 9.08, 6.2], "O8": [9.92, 10.51, 2.9], "O10": [1.98, 10.01, 1.58], "O12": [9.21, 3.36, 1.4], "O13": [-0.21, 4.21, 3.21], "O14": [2.36, 11.08, 5.77], "O18": [5.63, 9.17, 5.06], "O19": [1.05, 3.0, 0.74], "O22": [9.39, 9.43, 0.66], "O23": [8.23, 1.75, 3.36], "O25": [8.18, 8.1, 3.12], "O26": [4.1, 2.15, 4.15], "O27": [10.06, -0.34, 7.69], "O29": [1.24, 6.55, 3.01], "O30": [10.59, 1.28, 2.07], "O31": [-0.14, 5.98, 8.3], "O33": [-0.52, 8.39, 2.25], "O35": [7.63, 11.13, 2.06], "O37": [2.07, 13.07, -1.17], "O38": [2.33, 7.08, 8.9], "O41": [7.64, 4.46, 3.78], "O42": [7.15, 4.14, 0.69], "O43": [9.8, 0.17, 10.49], "O44": [4.39, 11.2, 3.02], "O45": [11.0, 4.72, 0.46], "O46": [8.87, 5.97, 2.12], "O47": [0.98, 7.41, 11.12], "O50": [7.47, 10.83, 4.72], "O53": [3.88, 1.93, 6.68], "O54": [9.62, 7.35, 7.97], "O59": [7.09, 11.04, 7.35], "O60": [3.2, 7.55, 1.43], "O61": [5.49, 8.8, 2.03], "O62": [0.65, -0.11, 0.18], "O65": [1.18, 2.13, 5.62], "O68": [2.18, 0.55, 3.47], "O70": [2.06, 4.56, 9.91], "O72": [10.35, 0.84, 5.06], "O73": [8.86, 9.41, 8.96], "O74": [9.6, 6.88, 10.72], "O75": [2.37, 3.9, 3.18], "Ta76": [9.47, 7.88, 1.69], "Ta77": [10.16, 11.15, 1.02], "Ta79": [9.15, 0.14, 3.83], "Ta83": [10.51, 5.98, 6.83], "Ta85": [11.12, 3.13, 1.74], "Ta86": [1.34, 5.17, 4.14], "Ta87": [9.08, 4.94, 10.98], "Ta90": [1.53, 8.2, 1.95], "Ta93": [4.98, 7.79, 0.61], "Ta98": [4.17, 3.4, 2.75], "Ta99": [2.77, 1.27, 5.21], "Ta100": [3.36, 0.02, 2.07], "Ta102": [8.07, 6.36, 3.97], "Sc105": [6.01, 10.1, 3.35]}}, {"charge": "−2", "unpaired_electrons": 0, "lowest_of_the_charges_tried_at_fermi_levels": "above 1.69 eV", "formation_energy_in_r2scan_ev": 4.52, "correction_included_in_hse06_ev": 0.31, "bonds_of_the_added_Sc": "O at 1.94, O at 2.00, O at 2.01, O at 2.03, O at 2.17 Å", "other_minima": [{"uncorrected_energy_over_this_in_hse06_ev": 0.35, "unpaired_electrons": 0}], "unpaired_electrons_tried_in_either_method": [0], "starts": {"HSE06": 3, "r²SCAN": 16}, "largest_force_ev_per_angstrom": 0.02, "relaxed_positions_of_atoms_that_moved_over_0.15_angstrom": {"O3": [9.47, 6.39, 5.08], "O4": [3.93, 11.3, 11.0], "O5": [1.55, 8.83, 3.93], "O10": [1.86, 9.89, 1.58], "O22": [9.61, 9.43, 0.76], "O25": [8.26, 8.11, 3.12], "O26": [4.29, 1.85, 4.08], "O33": [-0.52, 8.19, 2.31], "O38": [2.34, 7.13, 8.87], "O41": [7.67, 4.44, 3.79], "O43": [9.62, 0.16, 10.74], "O44": [4.14, 10.98, 2.96], "O46": [8.82, 5.94, 2.09], "O47": [0.99, 7.34, 11.1], "O53": [3.8, 2.04, 6.6], "O60": [3.19, 7.48, 1.36], "O61": [5.45, 8.62, 2.09], "O68": [2.06, 0.61, 3.38], "O72": [10.01, 0.57, 5.23], "O74": [9.6, 6.86, 10.7], "Ta76": [9.51, 7.83, 1.67], "Ta90": [1.52, 8.05, 1.95], "Ta93": [5.01, 7.71, 0.6], "Ta100": [3.19, -0.06, 2.0], "Ta102": [8.08, 6.36, 3.94], "Sc105": [5.83, 10.01, 3.41]}}]}